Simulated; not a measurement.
{"subject": "Segregation of C to the coincidence interface of Mo(110) with Ti(0001)", "series": ["Guests at the coincidence interface of Mo(110) with Ti(0001), in which the guest changes", "C at the interfaces of Mo (bcc), in which the other material or the faces that meet changes"], "method": "Plane-wave PAW r²SCAN, at a cutoff of 450 eV, with no spin–orbit coupling, zero-point energy or entropy. The periodic cell has 146 sites and one guest for every 1.05 nm² of the interface, 7.7 Å from its images. Its size is fixed, and its second interface, whose atoms are held, is 13.4 Å away across the Mo. The learned potential PET-MAD proposed forms at the interface from 120 starts. r²SCAN relaxed 7 of those forms, mostly the likeliest to be lowest. The perfect crystal, in a cell of 128 sites, was searched likewise. The starts had the guest both on sites and in holes, and an atom that it replaces goes to the perfect crystal. A guest beside a vacancy wasn't tried, and a large one may lie lower there. Nor was it tried on the sites of the Ti or inside that, where it may lie lower. Relaxations ran to 0.015 eV/Å, looser than the program's default, on 3 k-points with a Gaussian smearing of 0.25 eV. Each energy is a single point on 24 k-points, at a smearing of 0.15 eV, with a search for lower electronic states, extrapolated to no smearing. In those the program solves a few k-points and interpolates to the rest, which isn't its default, and the search's trials take a coarser mesh. The other cells' meshes are about as dense. The other methods are such single points on r²SCAN's lowest structures, scaled to their own volume of Mo: PBEsol (390 eV, lengths × 0.9932) and RPBE (390 eV, lengths × 1.008). Neighbours are an element's atoms up to 1.25 times as far as its nearest. A Bader charge is left out where the program warned that the basins are ill-defined. A segregation energy is a form's energy less that of the guest's lowest form in the perfect crystal, so a negative one means that the interface binds it. Whether the guest would dissolve or precipitate isn't tested.", "known_errors": "In our tests on 6 cases at interfaces, twice the area moved the lowest segregation energy by 0.04 eV on average (8% of the mean size, and at most 0.11 eV), and the change in the work of separation by 0.07 eV on average (8% of the mean size, and at most 0.18 eV). Harder searches on other potentials found a form over 0.05 eV lower, in the bulk or at the interface, in none of 20 random cases, and on the faces in 4 of 20. None of those tests had a compound wire or SiO2. ", "lab_check": "Too few measurements could be compared to pass or fail our segregation energies at interfaces. Against the only one, a loosely measured enthalpy at Al's interface with Al₂O₃, r²SCAN bound the guest too weakly, by 57% of the measured size.", "clean_interface": {"method": "r²SCAN", "surface_cells_of_wire_and_partner": [15, 14], "angle_between_their_shortest_lattice_vectors_deg": 0.4, "wire_strain_percent": 0, "partner_principal_strains_percent": [1.4, -0.6], "wire_thickness_A": 13.4, "partner_thickness_A": 9.2, "wire_atoms_in_a_full_layer": 15, "wire_atoms_added_at_the_interface": 0, "wires_outer_layers": [{"atoms": 15, "spacing_from_the_partners_first_layer_A": 2.27}], "pairs_across_the_interface": {"Mo-Ti": {"shortest_A": 2.65, "within_3.77_A": {"pairs_per_nm2": 53.2, "mean_A": 3.0}}}, "work_of_separation_J_m2": 4.78, "work_of_parting_one_layer_within_the_wire_J_m2": 5.77, "partner": "Every layer of it has distorted, by 0.18 to 0.34 Å.", "found_by": "learned potentials' searches over translations and the number of the wire's atoms, with the lowest forms relaxed in r²SCAN. The orientation and termination were chosen, and the interface was kept sharp."}, "in_the_perfect_crystal": [{"form": "interstitial", "r²SCAN": {"nearest_site_of_the_clean_cell_A": 1.58, "guest_to_neighbours_A": {"Mo": [1.94, 1.94, 2.18, 2.18, 2.18, 2.18]}, "guest_Voronoi_volume_A3": 9.2, "largest_move_of_the_host_A": 0.37, "guest_Bader_charge_e": -1.55}}, {"form": "in place of Mo", "r²SCAN": {"site_without_the_guest": {"neighbours": "14 Mo at a mean 2.91 Å", "Voronoi_volume_A3": 15.6}, "guest_off_that_site_A": 1.31, "guest_to_neighbours_A": {"Mo": [2.12, 2.12, 2.12, 2.12, 2.12]}, "guest_Voronoi_volume_A3": 13.0, "largest_move_of_the_host_A": 0.28, "guest_Bader_charge_e": -1.35, "above_the_lowest_eV": 1.39}}], "at_the_interface": [{"form": "interstitial, 0.1 Å from the plane, towards the Ti", "such_places_per_nm2": 0.95, "r²SCAN": {"nearest_site_of_the_clean_cell_A": 1.86, "guest_to_neighbours_A": {"Ti": [2.05, 2.08, 2.15], "Mo": [2.1, 2.13, 2.17]}, "guest_Voronoi_volume_A3": 9.6, "largest_move_of_the_host_A": 0.19, "segregation_energy_eV": -2.74}}, {"form": "interstitial, 0.1 Å from the plane, towards the Ti", "such_places_per_nm2": 0.95, "r²SCAN": {"nearest_site_of_the_clean_cell_A": 1.75, "guest_to_neighbours_A": {"Ti": [2.06, 2.06, 2.15], "Mo": [2.11, 2.12, 2.18]}, "guest_Voronoi_volume_A3": 9.6, "largest_move_of_the_host_A": 0.31, "segregation_energy_eV": -2.72}}, {"form": "interstitial, 0.1 Å from the plane, towards the Ti", "such_places_per_nm2": 0.95, "r²SCAN": {"nearest_site_of_the_clean_cell_A": 1.69, "guest_to_neighbours_A": {"Ti": [2.04, 2.1, 2.15], "Mo": [2.09, 2.14, 2.18]}, "guest_Voronoi_volume_A3": 9.6, "largest_move_of_the_host_A": 0.4, "segregation_energy_eV": -2.7}}, {"form": "interstitial, 1.1 Å from the plane, towards the Ti", "such_places_per_nm2": 0.95, "r²SCAN": {"nearest_site_of_the_clean_cell_A": 1.45, "guest_to_neighbours_A": {"Ti": [2.02, 2.02, 2.13, 2.15, 2.16], "Mo": [2.15]}, "guest_Voronoi_volume_A3": 9.4, "largest_move_of_the_host_A": 0.66, "segregation_energy_eV": -2.6}}, {"form": "interstitial, on the plane", "such_places_per_nm2": 0.95, "r²SCAN": {"nearest_site_of_the_clean_cell_A": 1.9, "guest_to_neighbours_A": {"Ti": [2.05, 2.05, 2.16], "Mo": [2.09, 2.1, 2.16]}, "guest_Voronoi_volume_A3": 9.4, "largest_move_of_the_host_A": 0.15, "segregation_energy_eV": -2.57}}, {"form": "interstitial, on the plane", "such_places_per_nm2": 0.95, "r²SCAN": {"nearest_site_of_the_clean_cell_A": 1.72, "guest_to_neighbours_A": {"Ti": [2.03, 2.08, 2.16], "Mo": [2.07, 2.12, 2.17]}, "guest_Voronoi_volume_A3": 9.4, "largest_move_of_the_host_A": 0.33, "segregation_energy_eV": -2.51}}], "lowest_form": {"segregation_energy_eV": {"r²SCAN": -2.74, "PBEsol": -2.63, "RPBE": -2.42}, "agreement": "The methods agree on the sign. In r²SCAN, PBEsol and RPBE the interface binds the guest. They span 0.32 eV, or 12% of the largest."}, "cohesion": {"method": "The cell is parted between its two materials by 13 Å of vacuum, with a dipole correction, and relaxed. The change in the work of separation is the guest's energy on the faces less that in its lowest form at the interface (Rice and Wang's measure), so a positive one strengthens it and a negative one embrittles it. This is ideal brittle parting, with no plasticity, and it matters only as far as the guest gathers there. r²SCAN relaxed 4 of the potential's forms on the faces. The two materials stay joined at the cell's second interface.", "lab_check": "This sort missed its lab check, of the sign of a guest's effect on adhesion. With the guest in the lowest form that counted on either face, r²SCAN (in some cases r²SCAN+rVV10) had the right sign in 12 of 13 cases where it lowers a measured adhesion, and in 6 of 11 where it raises one (3 of 11 before we found values on oxides' faces unsound, and stopped counting them). With the guest kept on the wire's face those were 9 of 13 and 9 of 11. Most of the measurements are loose, and a bare face can be far more reactive than a real one.", "doubts": ["Some of these results are doubtful; see the notes after them."], "with_the_guest_on_the_face_of_the_wire": {"form": "added, 0.4 Å beyond the outermost plane of the face of Mo", "r²SCAN": {"guest_to_neighbours_A": {"Mo": [1.98, 1.98, 2.2, 2.2]}, "largest_move_of_the_host_A": 0.37, "guest_Bader_charge_e": -1.4, "change_in_work_function_eV": 0.06, "segregation_energy_eV": -1.57}, "change_in_work_of_separation_eV_per_guest": {"r²SCAN": 1.17, "PBEsol": 1.2, "RPBE": 0.99}, "at_this_coverage": {"r²SCAN": {"J_m2": 0.18, "percent_of_the_clean_work": 3.7}}, "agreement": "The methods agree on the sign. In r²SCAN, PBEsol and RPBE it raises the work of this parting, which isn't the easiest. They span 0.21 eV, or 17% of the largest."}, "with_the_guest_on_the_face_of_the_other_material": {"form": "added, 0.2 Å beyond the outermost plane of the face of Ti", "r²SCAN": {"guest_to_neighbours_A": {"Ti": [1.98, 1.99, 2.09, 2.22, 2.26]}, "largest_move_of_the_host_A": 0.51, "change_in_work_function_eV": 0.01, "segregation_energy_eV": -2.08}, "change_in_work_of_separation_eV_per_guest": {"r²SCAN": 0.66, "PBEsol": 0.6, "RPBE": 0.61}, "at_this_coverage": {"r²SCAN": {"J_m2": 0.1, "percent_of_the_clean_work": 2.1}}, "agreement": "The methods agree on the sign. In r²SCAN, PBEsol and RPBE it raises the work of separation of the interface. They span 0.06 eV, or 9% of the largest."}, "notes_on_the_results": {"doubts": ["In r²SCAN and RPBE, on the faces, the cell without the guest is magnetic, which may be an artefact."]}}, "structure": {"about": "The lowest form at the interface, relaxed in r²SCAN, in Å, from the guest outwards. The interface is normal to z.", "cell": [[0.0, 7.718, 0.0], [-13.643, 0.0, 0.0], [-0.46, 0.285, 22.588]], "atoms": "C 0.00 0.00 0.00; Ti -0.03 -1.74 1.08; Ti -1.15 1.35 1.07; Mo 0.26 1.58 -1.35; Mo 1.25 -1.03 -1.38; Ti 1.87 0.53 0.91; Mo -1.52 -0.92 -1.25; Mo -2.53 1.59 -1.30; Ti -3.16 -0.55 1.02; Ti 0.29 0.34 3.37; Ti 0.95 3.30 0.98; Mo -0.66 0.27 -3.54; Mo 2.97 1.61 -1.31; Ti 2.89 -2.15 0.96; Mo -0.66 -3.56 -1.29; Mo 2.08 0.29 -3.53; Ti -1.79 -1.68 3.33; Ti -2.16 -3.42 1.06; Mo 0.24 -2.29 -3.52; Mo 3.90 -1.01 -1.29; Mo 2.06 -3.56 -1.31; Ti 1.33 -2.54 3.30; Ti -2.78 1.08 3.31; Ti 3.21 -0.33 3.25; Ti 2.25 2.39 3.26; Mo -4.31 -1.10 -1.32; Ti -0.73 3.23 3.30; Mo 1.17 2.87 -3.55; Mo -1.56 2.83 -3.54; Ti -4.13 2.29 0.98; Ti 4.75 0.28 0.98; Mo -3.38 0.23 -3.53; Ti 3.81 2.92 0.97; Mo -2.47 -2.33 -3.54; Mo -3.39 -3.63 -1.32; Mo 3.00 -2.31 -3.51; Mo -5.22 1.46 -1.30; Ti -0.06 -1.49 5.61; Ti -5.08 -2.68 0.97; Ti -4.67 -1.17 3.31; Ti -1.10 1.38 5.61; Mo 1.17 -1.03 -5.73; Mo 4.81 0.25 -3.49; Mo 0.26 1.54 -5.75; Mo 3.90 2.83 -3.50; Ti 1.94 0.74 5.60; Mo 5.70 1.51 -1.27; Mo -1.57 -1.04 -5.74; Ti -6.04 0.01 0.98; Mo 4.80 -3.60 -1.28; Ti 4.20 -3.06 3.28; Mo -4.29 2.81 -3.52; Ti 5.71 -2.37 0.97; Ti -3.73 3.82 3.31; Ti 5.16 1.95 3.31; Mo -2.49 1.54 -5.73; Ti -3.08 -0.63 5.65; Ti 2.86 -1.97 5.61; Mo 2.99 1.54 -5.74; Ti 0.97 3.46 5.61; Mo -5.20 -2.34 -3.50; Ti -5.62 1.56 3.30; Mo -0.66 -3.61 -5.75; Mo 6.61 -1.08 -1.28; Ti -2.12 -3.46 5.64; Ti 6.11 -0.76 3.29; Mo 3.90 -1.04 -5.73; Mo -6.11 0.24 -3.50; Mo 2.08 -3.60 -5.73; Mo 5.72 -2.33 -3.49; Ti 6.66 2.69 0.97; Mo -4.31 -1.04 -5.74; Mo -6.12 -3.68 -1.28; Ti -4.05 2.14 5.65; Ti 4.75 0.30 5.61; Ti 3.80 3.02 5.61; Mo -3.40 -3.61 -5.74; Ti 0.31 0.31 7.84; Mo -5.21 1.53 -5.73; Mo -0.66 0.25 -7.95; Mo 6.62 2.81 -3.49; Ti -5.03 -2.83 5.64; Ti -6.56 -3.45 3.29; Ti -6.00 -0.09 5.62; Mo 2.08 0.24 -7.96; Mo 5.71 1.53 -5.73; Ti -1.75 -1.55 7.92; Mo 0.25 -2.33 -7.95; Mo 4.81 -3.61 -5.73; Ti 5.72 -2.39 5.62; Ti 1.34 -2.62 7.91; Ti -2.72 1.28 7.95; Ti -0.72 3.24 7.84; Mo 1.17 2.81 -7.96; Ti 2.32 2.29 7.94; Mo -1.58 2.82 -7.95; Ti 3.28 -0.44 7.94; Mo -2.49 -2.33 -7.96; Mo -3.40 0.24 -7.97; Mo 6.62 -1.04 -5.73; Mo 2.99 -2.33 -7.96; Ti 6.69 2.63 5.62; Mo -6.12 -3.62 -5.73; Ti -4.64 -1.01 7.94; Mo 3.90 2.82 -7.97; Mo 4.80 0.25 -7.97; Mo -4.30 2.81 -7.97; Ti 4.23 -3.13 7.93; Ti -3.69 -3.70 7.96; Ti 5.19 1.91 7.93; Mo -5.21 -2.34 -7.97; Ti -5.59 1.66 7.93; Mo -6.12 0.24 -7.97; Ti 6.14 -0.75 7.93; Mo 5.71 -2.33 -7.97; Mo 0.25 1.53 -10.14; Mo 1.15 -1.03 -10.15; Mo -1.13 0.49 10.20; Mo -1.56 -1.07 -10.16; Mo 1.60 0.57 10.22; Mo -0.22 -2.06 10.19; Mo -2.47 1.50 -10.18; Mo 0.68 3.11 10.19; Mo 2.51 -1.97 10.22; Mo 2.97 1.55 -10.19; Mo 6.62 2.81 -7.98; Mo -0.65 -3.64 -10.15; Ti -6.55 -3.40 7.93; Mo -2.04 3.04 10.23; Mo -2.95 -2.13 10.24; Mo -3.85 0.42 10.21; Mo 3.88 -1.03 -10.20; Mo 2.06 -3.60 -10.17; Mo 4.32 0.59 10.17; Mo -4.30 -1.06 -10.20; Mo 3.41 3.18 10.19; Mo -3.39 -3.64 -10.18; Mo -5.21 1.51 -10.21; Mo 5.24 -2.01 10.17; Mo -4.75 3.01 10.19; Mo 5.70 1.53 -10.21; Mo -5.66 -2.11 10.18; Mo 4.79 -3.61 -10.21; Mo -6.58 0.49 10.17; Mo 6.61 -1.05 -10.22; Mo 6.15 3.10 10.16; Mo -6.12 -3.63 -10.21"}, "run_times": ["relaxations with the learned potential PET-MAD, which propose the guest's sites, 3 runs (128 to 146 atoms): 87 to 560 s each on 16 vCPUs (AMD EPYC).", "r²SCAN relaxation, 13 runs (128 to 147 atoms): 138 to 928 s each on 8 vCPUs (AMD EPYC, Intel Xeon).", "r²SCAN single point, with a search for lower electronic states, in the DFT code, 2 runs (128 to 146 atoms): 340 to 930 s each on 16 vCPUs (AMD EPYC).", "r²SCAN single point, with a search for lower electronic states, in the DFT code, 2 runs (128 to 129 atoms): 32 to 37 s each on one H100.", "PBEsol stresses of the perfect crystal, for its lattice, in the DFT code (1 atoms): 5 s on 16 vCPUs (AMD EPYC).", "PBEsol single point, with a search for lower electronic states, in the DFT code, 7 runs (128 to 147 atoms): 23 to 87 s each on one H200.", "RPBE stresses of the perfect crystal, for its lattice, in the DFT code (1 atoms): 4 s on 16 vCPUs (AMD EPYC).", "RPBE single point, with a search for lower electronic states, in the DFT code, 7 runs (128 to 147 atoms): 21 to 29 s each on one H200.", "r²SCAN single point, with a search for lower electronic states, in the DFT code, 10 runs (146 to 147 atoms): 49 to 82 s each on one H200.", "r²SCAN relaxation, 6 runs (146 to 147 atoms): 26 to 40 s each on one H200.", "r²SCAN relaxation, 2 runs (147 atoms): 839 to 1,224 s each on 16 vCPUs (AMD EPYC, Intel Xeon)."]}